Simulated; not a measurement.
{"formula": "LiScSe2", "space_group": "R-3m", "property": "effective masses", "method": {"name": "r²SCAN without spin–orbit coupling or phonons, as the bare bands' conductivity masses, averaged over each edge's carriers at 300 K", "program": "Our DFT code and BoltzTraP2 26.3.1", "known_error": "In our tests against HSE06 with spin–orbit coupling, r²SCAN's mean masses were 8% off for the electrons of 12 semiconductors and 13% off for the holes of nine, which were mostly too light."}, "notes": ["A carrier's mass is the harmonic mean over directions.", "The distance to the next band is the least at one k-point, among the states within 0.1 eV of the edge.", "Spin–orbit coupling splits a degenerate valence top, and can make the holes' density-of-states mass lighter.", "Coordinates of k are in the reciprocal axes of the conventional cell.", "The remaining notes are on the crystal's structure and ground state.", "The gap in r²SCAN is typically 20 to 30% too narrow, by our tests."], "structure": {"cell": {"a": 3.859, "c": 19.197}, "sites": [["Li", "3a", 0, 0, 0], ["Sc", "3b", 0, 0, 0.5], ["Se", "6c", 0, 0, 0.247]], "relaxed_in": "r²SCAN", "starting_structure": "a calculated one, made by putting other elements into a structure from the Materials Project or the Crystallography Open Database and relaxing it with the learned potential PET-OMat"}, "values": {"electron_mass_mₑ": 0.61, "electron_masses_by_direction_mₑ": {"in the ab plane": 0.54, "along c": 0.85}, "electron_density_of_states_mass_mₑ": 1.7, "effective_density_of_conduction_states_at_300_K_per_cm3": 5.3e+19, "conduction_bottom_at": "zone-boundary point k = (0, 0.5, 1)", "distance_to_the_next_conduction_band_eV": 1.58, "hole_mass_mₑ": 0.58, "hole_masses_by_direction_mₑ": {"in the ab plane": 0.42, "along c": 2.4}, "hole_density_of_states_mass_mₑ": 1.4, "effective_density_of_valence_states_at_300_K_per_cm3": 4.3e+19, "valence_top_at": "Γ", "distance_to_the_next_valence_band_eV": 0.0}, "ground_state": {"method": "r²SCAN", "program": "our DFT code", "energy_above_hull_meV_per_atom": 0, "magnetic_order": "none"}, "notes_on_the_results": {"notes": ["Two bands meet at the valence top, to within 5 meV.", "The remaining notes are on the crystal's structure and ground state.", "An estimate puts this formula's other structure higher. It rests on a stored DFT result in VASP's r²SCAN+rVV10, shifted by a fit to the scale of our DFT code's r²SCAN. Only the shift depends on a structure that a learned potential relaxed."]}, "run_times": {"this_property": ["Our DFT code, r²SCAN single point with band energies, 6 runs (4 atoms, 108 k-points): from 3 s (bands at 1 k-point) to 8 s (bands at 320 k-points) on 4 vCPUs, summing to 34 s.", "BoltzTraP2, band interpolation and Boltzmann transport (4 atoms, 4 bands, 541 irreducible k-points): 9 s on 4 vCPUs (AMD EPYC).", "Together these used 2.9 vCPU-minutes."]}}